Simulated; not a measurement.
{"formula": "ScTa4Fe5", "space_group": "P4/mmm", "property": "magnetic moments under pressure", "method": {"name": "r²SCAN, from cells of slightly less and more volume with the shape and atoms relaxed, at 0 K", "program": "dft", "known_error": "In our tests of r²SCAN on three strongly magnetic metals, the net moment's fall with pressure was within 12% of the measured one in two of them, but three times too small in YFe₂, and in 29 crystals whose d ln m/d ln V was 1 or more, another meta-GGA found no magnetic order in half, and typically differed by a factor of two in the rest."}, "notes": ["The values leave out spin–orbit coupling.", "The remaining notes are on the crystal's structure and ground state.", "r²SCAN puts the magnetic metals Cr, Fe and Co too low in energy beside many of their compounds, so one that has been made can seem unstable, most of all where that element is among its competing phases.", "r²SCAN can give a metal moments that are too large, or that the real one lacks, and can choose the wrong order."], "caution": "The crystal's structure or ground state is in some doubt; see the notes after the results.", "values": {"log_moment_slope_with_log_volume": 2.26, "hydrostatic_bulk_modulus_GPa": 173}, "structure": {"cell": {"a": 3.053, "c": 15.612}, "sites": [["Sc", "1a", 0, 0, 0], ["Ta", "2g", 0, 0, 0.2017], ["Ta", "2g", 0, 0, 0.4011], ["Fe", "1d", 0.5, 0.5, 0.5], ["Fe", "2h", 0.5, 0.5, 0.1131], ["Fe", "2h", 0.5, 0.5, 0.3038]], "relaxed_in": "r²SCAN", "starting_structure": "a calculated one from the Alexandria database"}, "ground_state": {"method": "r²SCAN", "program": "dft", "energy_above_hull_meV_per_atom": 68, "magnetic_order": "antiferromagnetic"}, "notes_on_the_results": {"notes": ["With 2% less and more volume (steps of 0.02 in ln V), and the shape and atoms relaxed, in the same magnetic order, the pressure changes by +3.62 and −3.31 GPa, which is a bulk modulus of 173 GPa. Each 1% of volume changes a by 0.31% and c by 0.38%.", "The integral of the spin density's size, which is 0.88 μB per atom, changes by −4.53% when squeezed and by +4.51% when stretched, so d ln m/d ln V is 2.26.", "The remaining notes are on the crystal's structure and ground state.", "In its magnetic order, a distortion strains the crystal by up to 1.1%, which is averaged out in the structure that is given."]}, "run_times": {"this_property": ["r²SCAN relaxation in a fixed cell, 6 runs (20 atoms, 336 k-points, spin-polarised): from 50 s (2 steps) to 2.9 min (4 steps) on 16 vCPUs, summing to 11 min."]}}